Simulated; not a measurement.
{"series": "Knocking Mo, kicked with all its shared ligands, off bare Mo(100), along the normal, after a modification (6 in the cell, or 7.6 per nm²)", "what_changes": "the modifier, and with it the site", "about": "These values are gathered from the members' own records, and the series may have further members that aren't given here. A pair of members is compared in the methods that have both. The methods disagree on it if two put it in opposite orders, each by more than any stated margin, and it's otherwise too close to tell if one is within that margin. Signs are counted likewise. A percentage is null where the mean size is within the margin. Agreement between methods doesn't show that they're right.", "quantities": [{"quantity": "the least kick that takes it off, in eV", "methods_and_checks": ["Molecular dynamics in r²SCAN in VASP, on few k-points, with each threshold found to within 3%. Where surfaces are compared, each has one site, chosen for its few bonds to the host, and beside a foreign atom if any is. It needn't be the easiest site. A group's atoms all get the same velocity, and the threshold for a recoil of just one of them could be quite different. A sample was searched again in other functionals. Three thresholds in r²SCAN were checked against electron-beam damage. A threshold's largest part is the energy to free an atom, which was checked by 24 elements' cohesive energies, without zero-point or spin–orbit terms. In r²SCAN those are a mean of 0.36 eV (6%) off, and the differences between elements 0.51 eV (25%), of which 94% have the right sign. The three thresholds meet the marks that were set beforehand, but those differences miss theirs, of 20%, so a comparison between elemental solids is rough."], "members": [{"member": "added Cl: MoCl₂ from atom 48, with 11 bonds to Mo", "note": "Its own record lists doubts.", "r²SCAN": 8.26}, {"member": "added F: MoF₂ from atom 33, with 11 bonds to Mo", "note": "MoF leaves.", "r²SCAN": 8.64}]}, {"quantity": "the frozen removal energy, in eV", "methods_and_checks": ["In VASP, on few k-points. The energy to take the kicked atoms far away with every atom frozen, theirs and the slab's, as single points on the r²SCAN structure. The slab and the free atoms are each neutral, and each the lowest that a few starting spins led to. The other methods start from r²SCAN's electronic states, and only rVV10 has long-range dispersion. Nothing relaxes, so it's more than a desorption energy. It can't be measured."], "members": [{"member": "added Cl: MoCl₂ from atom 48, with 11 bonds to Mo", "note": "Its own record lists doubts.", "r²SCAN": 8.88, "r²SCAN+rVV10": 9.62, "PBEsol": 10.16, "RPBE": 7.55}, {"member": "added F: MoF₂ from atom 33, with 11 bonds to Mo", "r²SCAN": 8.78, "r²SCAN+rVV10": 9.3, "PBEsol": 9.91, "RPBE": 7.58}], "agreement": {"margin": 0.1, "all methods": {"on_each_member's_sign": {"agree": 2, "disagree": 0}, "on_each_pair's_order": {"agree": 0, "disagree": 0, "too_close_to_tell": 1}}, "r²SCAN+rVV10 against r²SCAN": {"on_each_member's_sign": {"agree": 2, "disagree": 0}, "on_each_pair's_order": {"agree": 0, "disagree": 0, "too_close_to_tell": 1}, "mean_difference": 0.63, "mean_absolute_difference_as_percent_of_the_mean_size": 7.1, "mean_absolute_difference_in_changes_between_members_as_percent_of_their_mean_size": 220.0}, "PBEsol against r²SCAN": {"on_each_member's_sign": {"agree": 2, "disagree": 0}, "on_each_pair's_order": {"agree": 0, "disagree": 0, "too_close_to_tell": 1}, "mean_difference": 1.21, "mean_absolute_difference_as_percent_of_the_mean_size": 13.6, "mean_absolute_difference_in_changes_between_members_as_percent_of_their_mean_size": 150.0}, "RPBE against r²SCAN": {"on_each_member's_sign": {"agree": 2, "disagree": 0}, "on_each_pair's_order": {"agree": 0, "disagree": 0, "too_close_to_tell": 1}, "mean_difference": -1.27, "mean_absolute_difference_as_percent_of_the_mean_size": 14.3, "mean_absolute_difference_in_changes_between_members_as_percent_of_their_mean_size": 130.0}}}]}